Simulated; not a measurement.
{"formula": "In2TeS2", "space_group": "I4_1md", "property": "surface energy and band edges", "of": {"face": "(0 0 1)", "terminations": ["half a plane of In, with Te at 0.92 Å beneath it as cut", "half a plane of In, with 2 S at 0.27 Å beneath it as cut"]}, "method": {"name": "r²SCAN+rVV10 on a slab, with HSE06 for the band edges that are marked so", "program": "dft", "known_error": "In our tests on ten faces, ionisation energies were on average 0.4 eV off in HSE06 and 0.8 in r²SCAN, and up to 1.1 and 1.7 too low (MgO), and seven faces' affinities 0.3 and 0.4 eV off on average, and up to 0.9 and 1.2; the surface energy is untested."}, "notes": ["The band edges given are the crystal's own.", "The surface stress is rough: in our test on one face of a metal, it went from 0.8 to 1.9 N/m with the mesh and the thickness.", "The cut leaves half of one plane on each side, and a face that ends in a whole plane can have very different values.", "The cut breaks 5.3 In–S (2.47 to 2.53 Å) and 1.8 In–Te (2.73 Å) bonds per nm², for the two new faces together.", "The slab's two sides differ, so its energy and stress are their means, and any pair of numbers is in the order of the terminations.", "The slab is bare and stoichiometric. A learned potential (PET-OMat) chose its cut and starting positions, from which r²SCAN+rVV10 relaxed it, with its middle held. A reconstruction may have been missed.", "The values leave out spin–orbit coupling.", "The remaining notes are on the crystal's structure and ground state.", "The gap in r²SCAN+rVV10 is typically 20 to 30% too narrow, by our tests."], "caution": "Some of these results are doubtful; see the notes after them.", "structure": {"cell": {"a": 7.53, "c": 10.926}, "sites": [["In", "8b", 0, 0.2286, 0], ["Te", "4a", 0, 0, 0.5843], ["S", "8b", 0, 0.2555, 0.2255]], "relaxed_in": "r²SCAN+rVV10", "starting_structure": "a calculated one, made by putting other elements into a structure from the Materials Project or the Crystallography Open Database and relaxing it with the learned potential PET-OMat", "slab": {"atoms": 80, "thickness_A": 21.9, "surface_cell": {"a": 7.53, "b": 15.06, "gamma": 90.0}}}, "values": {"mean_surface_energy_J_per_m2": 0.75, "ionisation_energy_eV": [5.54, 6.14], "electron_affinity_eV": [3.53, 4.13], "ionisation_energy_hse06_eV": [5.71, 6.5], "electron_affinity_hse06_eV": [3.2, 4.0], "work_function_eV": [5.33, 5.93], "mean_tensile_surface_stress_averaged_over_directions_N_per_m": -0.1, "outer_atoms_move_out_from_slab_middle_A": [{"In": -0.76}, {"In": -0.4}]}, "ground_state": {"method": "r²SCAN+rVV10", "program": "dft", "energy_above_hull_meV_per_atom": 35, "magnetic_order": "none"}, "notes_on_the_results": {"notes": ["Relaxing forms new In–S bonds of 2.64 Å in place of severed ones.", "It moves Te atoms by up to 2.3 Å, so the values are of a face that has rearranged, and may no longer end as it was cut.", "The slab has no gap, because its faces have states of their own or charge passes between them. Moments or a larger reconstruction could open a gap and lower the energy.", "HSE06 was run on a mesh that is coarse for a slab with no gap, so its band edges are less sure."]}, "run_times": {"this_property": ["The learned potential PET-OMat, first guess at the structure, which DFT may not use (10 atoms): 7 s on 4 vCPUs (AMD EPYC).", "The learned potential PET-OMat, screening and relaxations of candidate slabs, 3 runs (at most 128 atoms): from 87 s (1 face) to 5.2 min (12 faces) on 16 vCPUs, summing to 8.1 min.", "r²SCAN+rVV10 single point, 21 runs: from 13 s (20 atoms, 30 k-points) to 7.9 min (80 atoms, 40 k-points, cell with vacuum) on 16 vCPUs, summing to 48 min.", "r²SCAN+rVV10 single point, 5 runs: from 9 s (10 atoms, 45 k-points) to 26 s (30 atoms, 4 k-points, cell with vacuum) on 4 vCPUs (AMD EPYC), summing to 78 s.", "r²SCAN+rVV10 relaxation in a fixed cell, 8 runs (cell with vacuum): from 43 s (30 atoms, 9 k-points, 7 steps) to 7.5 min (80 atoms, 15 k-points, 10 steps) on 16 vCPUs (AMD EPYC), summing to 26 min.", "r²SCAN+rVV10 single point with band energies, 2 runs (cell with vacuum): 59 s (40 atoms, 9 k-points, bands at 20 k-points) and 10 min (80 atoms, 40 k-points, bands at 17 k-points) on 16 vCPUs (AMD EPYC).", "r²SCAN+rVV10 single point with band energies (10 atoms, 3×3×3 k-mesh, bands at 1 k-point): 6 s on 4 vCPUs (AMD EPYC).", "HSE06 single point with band energies (10 atoms, 3×3×3 k-mesh, bands at 1 k-point): 22 s on 16 vCPUs (AMD EPYC).", "HSE06 single point, 2 runs (60 atoms, 6 k-points, cell with vacuum): 66 to 92 min each on 32 vCPUs (AMD EPYC).", "HSE06 single point (30 atoms, 4 k-points, cell with vacuum): 13 min on 16 vCPUs (Intel Xeon).", "Together these used 113 vCPU-hours.", "These runs were for 5 cuts of its faces together."]}}